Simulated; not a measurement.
{"formula": "KCuF3", "space_group": "I4/mcm", "property": "relaxed structure and ground state", "method": {"name": "r²SCAN+D4", "program": "dft", "in_general": "The crystal is relaxed with density functional theory in a plane-wave PAW code, using r²SCAN+D4, with spin. That is r²SCAN, a meta-GGA functional, with the D4 correction for dispersion forces. DFT starts from a learned potential's guess (PET-MAD or PET-OMat) where that lies near the starting structure, and from the starting structure too where the guess goes far. A few collinear magnetic orders are tried wherever a moment survives, and the relaxation keeps the starting symmetry unless such an order lowers it. All this is at 0 K, for perfectly ordered crystals, without zero-point energy, spin–orbit coupling or a Hubbard U. D4 adds an attraction between pairs of atoms, whose strength goes by their elements, their numbers of neighbours and their estimated charges, and a term for triples. For many elements the pairs' strength can change abruptly with the number of neighbours, which put steps of up to 40 meV per atom in the energies of their measured crystals as we scaled the cells. Such steps turned up with Be, Na, Mg, K, Ca, Cr, Mn, Fe, Co, Ni, Rb, Sr, Tc, Ru, Pd, In, Sn, Cs, Ba, Eu, Re, Os, Tl and Pb, though seldom with some of them. Smaller ones, of up to about 7 meV per atom, also turned up with some of the other elements, most often Mo and W."}, "notes": ["The dispersion term of r²SCAN+D4 can change abruptly with an atom's number of neighbours. As we scaled measured crystals' cells, this put steps of up to 12 meV per atom in the energies of some with K. We didn't check this crystal or its elements' references for such a step. One could make its cell and energy wrong."], "structure": {"cell": {"a": 5.807, "c": 7.803}, "sites": [["K", "4a", 0, 0, 0.25], ["Cu", "4d", 0, 0.5, 0], ["F", "4b", 0, 0.5, 0.25], ["F", "8h", 0.2295, 0.7295, 0]], "relaxed_in": "r²SCAN+D4", "starting_structure": "a measured one from the Crystallography Open Database", "before_relaxation": {"space_group": "I4/mcm", "cell": {"a": 5.86, "c": 7.853}, "sites": [["K", "4a", 0, 0, 0.25], ["Cu", "4d", 0, 0.5, 0], ["F", "4b", 0, 0.5, 0.25], ["F", "8h", 0.223, 0.723, 0]]}}, "values": {"volume_Å3_per_atom": 13.16, "density_g_per_cm3": 4.03, "formation_energy_eV_per_atom": -2.394, "band_gap_eV": 1.23, "least_direct_gap_eV": 1.32, "magnetic_order": "antiferromagnetic", "net_spin_moment_μB_per_formula_unit": 0.0, "largest_atomic_spin_moment_μB": 0.73}, "measured": ["Measured at an unlisted temperature: a = 5.860 Å and c = 7.853 Å (Physics and Chemistry of Minerals 23, 141, 1996; COD 9006349). The relaxed volume is 2.4% smaller. In the measured cell, the relaxed fractional coordinates put every atom within 0.06 Å of its measured place."], "notes_on_the_results": {"notes": ["Relaxed KCuF₃: space group I4/mcm, 10 atoms in the primitive cell, 13.16 Å³ per atom, 4.03 g/cm³", "Neighbours: K has 12 F (8 at 2.84 and 4 at 2.90 Å) [KF₁₂ cuboctahedron]. Cu has 6 F (2 at 1.88, 2 at 1.95 and 2 at 2.22 Å) [CuF₆ octahedron, uneven bonds]. F1 has 2 Cu at 1.95 Å (180° apart) and 4 K at 2.90 Å. F2 has 2 Cu at 1.88 and 2.22 Å (180° apart) and 4 K at 2.84 Å. The shortest K–Cu distance is 3.50 Å, K–K 3.90 Å and Cu–Cu 3.90 Å.", "Formation energy: −2.394 eV per atom, from bcc K (space group Im-3m), fcc Cu (space group Fm-3m) and F₂ molecules.", "Magnetism: antiferromagnetic, with no net moment. Spins are opposed in all of the Cu–Cu pairs at 3.90 Å and in none at 4.11 Å. The spins form alternating (001) layers, 3.9 Å apart. The pairs that F bridges at over 140° are Cu–F–Cu at 3.90 Å (180°), all opposed; and Cu–F–Cu at 4.11 Å (180°), all parallel. The moments within atomic spheres, whose radii are about 0.4 of each atom's shortest bond and so grow with it, are Cu ±0.73, F2 ±0.06 μB.", "This is the lowest state found from eight collinear starts. On the structure relaxed from parallel spins, rougher runs with fewer k-points give the states these energies in meV per Cu, by the share of Cu–Cu pairs that are opposed: this order (all at 3.95 Å and none at 4.08 Å), −48; all at 3.95 Å and half at 4.08 Å, −31; half at 3.95 Å and half at 4.08 Å, −17.2; all at 3.95 Å and all at 4.08 Å, −15.4; parallel, 0. With each relaxed and with the full k-points, this state lies 51 meV per Cu below parallel spins. The list leaves out further states, from −1.2 up.", "Band gap (r²SCAN+D4): 1.23 eV, indirect. The least direct gap is 1.32 eV. That is in the zone of the magnetic cell, which is twice as large as the crystal's primitive cell and folds its bands."]}, "run_times": {"this_calculation": ["r²SCAN+D4 single point, 12 runs: from 5 s (10 atoms, 5×5×5 k-mesh, light settings) to 25 s (20 atoms, 64 k-points, spin-polarised, light settings) on 4 vCPUs, summing to 2.7 min.", "r²SCAN+D4 single point, 2 runs (20 atoms, spin-polarised): 5 s (150 k-points) and 6 s (64 k-points, light settings) on 16 vCPUs (AMD EPYC).", "r²SCAN+D4 relaxation, 2 runs (spin-polarised): 5 s (20 atoms, 36 k-points, 6 steps) and 28 s (10 atoms, 7×7×7 k-mesh, 7 steps) on 16 vCPUs (AMD EPYC).", "r²SCAN+D4 single point with band energies, 2 runs (20 atoms, 150 k-points, spin-polarised): 9 s (bands at 24 k-points) and 12 s (bands at 45 k-points) on 16 vCPUs (AMD EPYC).", "Together these used 28 vCPU-minutes."]}}